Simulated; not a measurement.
{"formula": "C10H12BN3O2", "space_group": "Pc", "property": "spin–orbit splittings at the band edges", "method": {"name": "r²SCAN with spin–orbit coupling", "program": "dft", "known_error": "In our tests on 11 semiconductors with no atom heavier than tellurium, r²SCAN's split-off energies were typically 5% under the measured ones (in Carrier and Wei, arXiv:cond-mat/0403409), while its gaps are usually too narrow, and its spin splittings have had only one test against measurement (Sakano et al., arXiv:1205.3005)."}, "notes": ["The bands, and so the gap, were made self-consistent with spin–orbit coupling, with no atom moved.", "Coordinates of k are in the reciprocal axes of the conventional cell.", "The remaining notes are on the crystal's structure and ground state.", "In a crystal of molecules, the gap in r²SCAN+rVV10 was typically 35 to 45% narrower than by G₀W₀ in our tests."], "structure": {"cell": {"a": 8.449, "b": 5.845, "c": 10.11, "beta": 105.49}, "sites": [["C", "2a", 0, 0.0589, 0], ["C", "2a", 0.0123, 0.4236, 0.1327], ["C", "2a", 0.3885, 0.0991, 0.2255], ["C", "2a", 0.4521, 0.2966, 0.3217], ["C", "2a", 0.6695, 0.4131, 0.0842], ["C", "2a", 0.7472, 0.2469, 0.0264], ["C", "2a", 0.761, 0.4169, 0.6673], ["C", "2a", 0.9, 0.1065, 0.399], ["C", "2a", 0.9188, 0.2481, 0.0517], ["C", "2a", 0.9309, 0.4126, 0.6903], ["H", "2a", 0.2213, 0.292, 0.5359], ["H", "2a", 0.2754, 0.4992, 0.3674], ["H", "2a", 0.3827, 0.3627, 0.7749], ["H", "2a", 0.4672, 0.2403, 0.4273], ["H", "2a", 0.5712, 0.3536, 0.3117], ["H", "2a", 0.5367, 0.4121, 0.0642], ["H", "2a", 0.6737, 0.1169, 0.9617], ["H", "2a", 0.6981, 0.288, 0.7116], ["H", "2a", 0.8156, 0.1996, 0.4446], ["H", "2a", 0.8258, 0.0198, 0.3077], ["H", "2a", 0.9792, 0.2306, 0.3683], ["H", "2a", 1.0015, 0.2779, 0.7537], ["B", "2a", 0.2023, 0.4182, 0.1406], ["O", "2a", 0.2472, 0.4557, 0.5329], ["O", "2a", 0.4565, 0.0896, 0.7364], ["N", "2a", 0.156, 0.0116, 0.0433], ["N", "2a", 0.2487, 0.1651, 0.1349], ["N", "2a", 0.3283, 0.4834, 0.2864]], "relaxed_in": "r²SCAN+rVV10", "starting_structure": "a measured one from the Crystallography Open Database"}, "values": {"r²SCAN_gap_without_the_coupling_eV": 3.13, "r²SCAN_gap_with_the_coupling_eV": 3.13, "valence_top_at": "zone-boundary point k = (0.5, 0, 0)", "conduction_bottom_at": "zone-boundary point k = (0, 0.5, 0)", "valence_spin_splitting_meV": 0, "valence_spin_splitting_coefficient_α_eV_Å": "under 0.05", "conduction_spin_splitting_meV": 0, "conduction_spin_splitting_coefficient_α_eV_Å": "under 0.05"}, "ground_state": {"method": "r²SCAN+rVV10", "program": "dft", "energy_above_hull_meV_per_atom": 203, "magnetic_order": "none"}, "notes_on_the_results": {"notes": ["Without the coupling, neither edge is a threefold level that lies clear of the other bands, so no split-off energy is given.", "Spins at the valence edge: the band's two branches lie within 1 meV of each other. Near the zone-boundary point k = (0.5, 0, 0) they have no splitting that is linear in k, or one with a coefficient under 0.05 eV Å.", "Spins at the conduction edge: the band's two branches lie within 1 meV of each other. Near the zone-boundary point k = (0, 0.5, 0) they have no splitting that is linear in k, or one with a coefficient under 0.05 eV Å."]}, "run_times": {"this_property": ["r²SCAN single point, 2 runs (56 atoms): 8 s (24 k-points) and 22 s (80 k-points) on 16 vCPUs.", "r²SCAN single point with band energies, 2 runs (56 atoms, 24 k-points): 9 s (bands at 22 k-points) and 20 s (bands at 62 k-points) on 16 vCPUs (AMD EPYC).", "r²SCAN+SOC single point with band energies (56 atoms, 24 k-points, with a search for the band edges over many further k-points): 81 s on 16 vCPUs (AMD EPYC).", "Together these used 37 vCPU-minutes."]}}